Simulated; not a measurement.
{"formula": "NiCu8Zn3", "space_group": "Pm", "property": "orbital make-up of the electronic states", "method": {"name": "r²SCAN, with Löwdin's projections of the states", "program": "our DFT code", "known_error": "In our tests on 61 crystals, our DFT code and VASP agreed within 0.05 eV on a centre and 1 point on a share nine times in ten, but another choice of orbitals often changes a share by 10 to 60% of itself, and typically moves a centre by 0.1 eV, or by 0.3 for an early metal's d and 0.7 for a metal's p."}, "notes": ["Our DFT code projects the states on free atoms' orbitals, made orthogonal by Löwdin's method, and our own script averages over energy, so counts and shares are approximate.", "A shell's centre is the mean energy of the middle 80% of its filled states, over all its element's atoms, and its marks are the means around their 10% and 90% points. Its count includes its share of the bonds, so a formally empty shell has one too.", "In our tests against measurement (in arXiv:1505.05245 and arXiv:2007.11150), r²SCAN put the d states of Zn and Cd 1.6 to 3.2 eV too high.", "Energies are from the Fermi level, and states are counted down to −12 eV, or −17 for Zn 3d. A shell may have gaps between its marks, so its centre is a mean and needn't be a level. Weight in a distant band can pull a mark far out, and the centre too.", "Densities of states are of both spins, and are converged to about 5%, except beside narrow peaks and in dips. Those at the Fermi level are averaged over about 0.1 eV, so beside a steep edge they take in its tail."], "caution": "Some of these results are doubtful; see the notes after them.", "values": {"filled_shells": {"Ni 3d": {"electrons_per_atom": 9.0, "centre_eV": -1.64, "lower_mark_eV": -3.6, "upper_mark_eV": -0.7}, "Cu 3d": {"electrons_per_atom": 9.8, "centre_eV": -3.16, "lower_mark_eV": -4.6, "upper_mark_eV": -1.9}, "Zn 3d": {"electrons_per_atom": 10.0, "centre_eV": -7.8, "lower_mark_eV": -8.3, "upper_mark_eV": -7.1}}, "states_at_the_fermi_level_per_eV_per_atom": 0.31, "mean_states_per_eV_per_atom_in_ranges_from_the_fermi_level": {"−1.5 to 0 eV": 0.59, "−0.3 to 0 eV": 0.31, "0 to 0.3 eV": 0.3, "0 to 1.5 eV": 0.27}, "shares_at_the_fermi_level_percent": {"Cu 3d": 20, "Ni 3d": 17, "Zn 3d": 1, "the rest": 62}, "states_at_the_fermi_level_per_eV_per_atom_of_its_element": {"Ni 3d": 0.63, "Cu 3d": 0.094, "Zn 3d": 0.009}}, "structure": {"cell": {"a": 7.136, "b": 2.584, "c": 7.693, "beta": 90.07}, "sites": [["Ni", "1a", 0, 0, 0], ["Cu", "1a", 0.0015, 0, 0.3377], ["Cu", "1a", 0.5001, 0, 0.0025], ["Cu", "1a", 0.5006, 0, 0.672], ["Cu", "1a", 0.9942, 0, 0.669], ["Cu", "1b", 0.243, 0.5, 0.1682], ["Cu", "1b", 0.2439, 0.5, 0.5059], ["Cu", "1b", 0.7495, 0.5, 0.503], ["Cu", "1b", 0.7511, 0.5, 0.8347], ["Zn", "1a", 0.4917, 0, 0.3391], ["Zn", "1b", 0.2434, 0.5, 0.8384], ["Zn", "1b", 0.7617, 0.5, 0.1629]], "relaxed_in": "r²SCAN", "starting_structure": "a calculated one from the Alexandria database"}, "ground_state": {"method": "r²SCAN", "program": "our DFT code", "energy_above_hull_meV_per_atom": 33, "magnetic_order": "none"}, "notes_on_the_results": {"notes": ["Within 1.5 eV of the Fermi level the density of states, per eV and atom and averaged over about 0.1 eV, is highest (1.01) at −1.20 eV. Within 1.5 eV of the Fermi level it is lowest (0.23) at +1.15 eV.", "The rest of the states lies in shells that aren't named, such as most elements' outer s, or in no orbital, as between the atoms. At the Fermi level it is so large that the named shells are a poor description. Most metals' empty p shells aren't projected on, so their neighbours' counts and shares take in part of that weight."]}, "run_times": {"this_property": ["Our DFT code, r²SCAN single point with density of states (12 atoms, 350 k-points, 2,025-point k-mesh for the density of states): 1.9 min on 16 vCPUs (AMD EPYC)."]}}